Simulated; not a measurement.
{"formula": "Dy2B4C", "space_group": "Immm", "property": "electric field gradients and quadrupole couplings", "method": {"name": "r²SCAN", "program": "our DFT code", "known_error": "In our tests on 74 crystals, 83 quadrupole couplings of various elements lay typically 10% from the measured ones, and within 25% four times in five, though small ones can be far off."}, "notes": ["The gradients are for atoms at rest. Vzz is the tensor's principal value of largest size. A coupling is the size of eQVzz/h, for the isotope's tabulated quadrupole moment Q (Stone, IAEA, INDC(NDS)-0833, 2021). A site's number counts its element's sites in the structure's order.", "In our tests on five metals of lanthanides with 4f in the core, each relaxed in both codes, our DFT code's and VASP's gradients at atoms other than the lanthanide and Pt differed by up to a quarter, and small ones and their asymmetries by more.", "Any hyperfine field from the 4f moments of Dy is left out.", "The remaining notes are on the crystal's structure and ground state.", "Dy is calculated as trivalent, with its 4f electrons held in the core, so their moment and levels are left out. Its PAW file is pslibrary's, regenerated with an added f projector that was set by agreement with VASP."], "caution": "Some of these results are doubtful; see the notes after them.", "values": {"sites": {"Dy": {"Vzz_1e21_V_per_m2": null}, "B1": {"Vzz_1e21_V_per_m2": -0.91, "asymmetry": 0.59, "Vzz_axis": "along b (towards a neighbouring B)", "isotope": "11B", "quadrupole_coupling_size_MHz": 0.892, "highest_NQR_line_MHz": 0.471}, "B2": {"Vzz_1e21_V_per_m2": -1.27, "asymmetry": 0.98, "isotope": "11B", "quadrupole_coupling_size_MHz": 1.25, "highest_NQR_line_MHz": 0.718}, "C": {"Vzz_1e21_V_per_m2": -2.01, "asymmetry": 0.73}}}, "structure": {"cell": {"a": 3.274, "b": 6.57, "c": 7.534}, "sites": [["Dy", "4i", 0, 0, 0.234], ["B", "4g", 0, 0.3656, 0], ["B", "4h", 0, 0.2734, 0.5], ["C", "2b", 0, 0.5, 0.5]], "relaxed_in": "r²SCAN", "starting_structure": "a calculated one from the Materials Project"}, "ground_state": {"method": "r²SCAN", "program": "our DFT code", "energy_above_hull_meV_per_atom": 0, "magnetic_order_without_4f_moments": "none"}, "notes_on_the_results": {"notes": ["In 10²¹ V/m², Vzz comes out as +10.8 (asymmetry 0.89) at Dy. That isn't given as a value, since the 4f electrons are frozen as a round shell, which leaves out their own gradient.", "By Löwdin's projections, B1's p orbital along the axis of Vzz holds 0.88 electrons, and the two across it 0.83 each on average; B2's p orbital along the axis of Vzz holds 0.85 electrons, and the two across it 0.81 each on average. These counts move charge from anions to cations, so they compare only between sites with like neighbours, and to about 0.03 electron. In our tests an imbalance of under 0.2 electron followed the gradient poorly.", "At C, a coarser mesh of k-points may change the gradient by up to a quarter, or by 0.04 × 10²¹ V/m² where it is small.", "Where the asymmetry is near 1, Vzz's sign and axis say little."]}, "run_times": {"this_property": ["Our DFT code, r²SCAN single point with electric field gradients, 2 runs (7 atoms): 6 s (2,400 k-points) and 14 s (5,625 k-points) on 16 vCPUs (AMD EPYC).", "Our DFT code, r²SCAN single point (7 atoms, 1,152 k-points): 12 s on 4 vCPUs (AMD EPYC).", "Together these used 6.1 vCPU-minutes."]}}